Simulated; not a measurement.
{"formula": "Na2WO4", "space_group": "Fd-3m", "property": "Bader charges", "method": {"name": "r²SCAN, with Bader's analysis of the density", "program": "our DFT code", "known_error": "In our tests on over 100 crystals, our DFT code's and VASP's mean charges of an element differed by 0.01 e in the median, and by about 0.3 e at most, in perchlorates, where our DFT code's match a calculation with all the electrons."}, "notes": ["A Bader charge is not an oxidation state: in a salt it's usually smaller, and in an alloy it also counts how the atoms share the space.", "Our own script averages the atoms' charges, and gives any maximum of the density on a bond between two like atoms of a non-metal or metalloid to those atoms.", "The values leave out spin–orbit coupling.", "The remaining notes are on the crystal's structure and ground state.", "In a wide-gap oxide of Ti, V, Nb, Ta, Mo or W, the gap in r²SCAN is typically 0 to 15% below the measured edge of absorption, by our tests."], "caution": "The crystal's structure or ground state is in some doubt; see the notes after the results.", "structure": {"origin_choice": 2, "cell": {"a": 9.089}, "sites": [["Na", "16c", 0, 0, 0], ["W", "8b", 0.375, 0.375, 0.375], ["O", "32e", 0.2617, 0.2617, 0.2617]], "relaxed_in": "r²SCAN", "starting_structure": "a measured one from the Crystallography Open Database"}, "values": {"mean_charges_e": {"Na": 0.89, "W": 2.93, "O": -1.18}, "mean_basin_volumes_Å3": {"Na": 8.1, "W": 11.3, "O": 16.6}}, "ground_state": {"method": "r²SCAN", "program": "our DFT code", "energy_above_hull_meV_per_atom": 0, "magnetic_order": "none"}, "notes_on_the_results": {"notes": ["The remaining notes are on the crystal's structure and ground state.", "Learned potentials relaxed some other structures of this formula and put them higher, and DFT didn't calculate them, so one may still be lower."]}, "run_times": {"this_property": ["Our DFT code, r²SCAN single point with Bader charges (14 atoms, 6×6×6 k-mesh): 7 s on 4 vCPUs (AMD EPYC)."]}}